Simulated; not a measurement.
{"formula": "CuIn2Se3I", "space_group": "Cm", "property": "refractive index and optical absorption", "method": {"name": "r²SCAN+rVV10 by independent particles, moved to HSE06's gap, without excitons, local fields, phonons or spin–orbit coupling", "program": "dft", "known_error": "In our tests on 54 crystals with direct gaps over 1.2 eV, it missed the refractive index measured below the gap by 3% on average, while Abbe numbers were about a quarter too high, and absorption near the edge was often only half the measured."}, "notes": ["The onsets share the error of HSE06's gap. In our tests on 80 compounds of Cu or Ag, HSE06 missed the measured gap by 0.35 eV on average, and was usually too narrow.", "The remaining notes are on the crystal's structure and ground state.", "r²SCAN binds monovalent Cu in halides too weakly against divalent Cu and the metal, by 0.3 to 0.5 eV for each Cu atom in our tests against measurement. So it makes the real CuCl, CuBr and CuI unstable, and halides with less Cu too stable.", "r²SCAN+rVV10 puts Cu's and Ag's filled d levels too high, so such a compound's gap is typically 0.6 to 1.1 eV too narrow, and can close."], "caution": "Some of these results are doubtful; see the notes after them.", "structure": {"cell": {"a": 13.75, "b": 4.105, "c": 7.126, "beta": 99.92}, "sites": [["Cu", "2a", 0, 0, 0], ["In", "2a", 0.2667, 0, 0.7351], ["In", "2a", 0.5094, 0, 0.4873], ["Se", "2a", 0.4571, 0, 0.8264], ["Se", "2a", 0.7045, 0, 0.5188], ["Se", "2a", 0.9369, 0, 0.291], ["I", "2a", 0.1954, 0, 0.0704]], "relaxed_in": "r²SCAN+rVV10", "starting_structure": "a calculated one from the Materials Project"}, "values": {"refractive_index_at_long_wavelengths": 2.66, "electronic_permittivity": 7.08, "refractive_index_at_589_nm": 2.98, "refractive_index_at_589_nm_by_polarisation": {"along b": 2.91, "perpendicular to the bc plane": 2.93, "along c": 3.11}, "birefringence_at_long_wavelengths": 0.133, "birefringence_at_589_nm": 0.194, "abbe_number": null, "onset_of_direct_absorption_at_1_per_μm_eV": 1.37, "onset_above_band_gap_eV": 0.09, "onset_of_direct_absorption_at_10_per_μm_eV": 2.28, "direct_absorption_at_589_nm_per_μm": 6.3, "efficiency_of_an_ideal_solar_cell_0.5_μm_thick_by_direct_absorption_percent": 30.4}, "ground_state": {"method": "r²SCAN+rVV10", "program": "dft", "energy_above_hull_meV_per_atom": 20, "magnetic_order": "none"}, "notes_on_the_results": {"notes": ["Every transition is moved up by 0.75 eV, which makes the least direct gap 1.28 eV, as in HSE06. That is also its band gap.", "The transition across r²SCAN+rVV10's least direct gap, at Γ, is weak: its Kane energy 2|p|²/m is 0.92 eV, as a mean over polarisations. The first transition at that point whose mean Kane energy is 1 eV or more lies 0.10 eV higher.", "Some polarisation reaches 1 per μm at 1.29 eV, and at 1.65 eV all of them do, a spread of 0.36 eV. The first polarisation lies along b and the last nearly perpendicular to the bc plane, 90° apart.", "Up to 8 eV, the mean ε₂, smoothed by 0.1 eV, has peaks of 7.5 at 5.3 eV and 8.6 at 6.3 eV.", "Light of 589 nm lies above the direct gap, so the index there is the real part of a complex one, which we haven't tested and which can change fast with the wavelength. The mean index rises by 0.0105 from 656 to 486 nm, for an Abbe number of 189.4, which doesn't count, since the crystal absorbs at or near those wavelengths.", "Sunlight (AM1.5G) offers 36.5 mA/cm² above the band gap of 1.28 eV, of which a film 500 nm thick on a mirror, with no reflection at its front, absorbs 33.8. With only the radiative loss of a perfect absorber with that gap, a film's efficiency would be 30.4%. That is as uncertain as the absorption near the edge.", "The shift exceeds the gap that it corrects, so the strength of the absorption near the edge is uncertain. If p, d or f levels of I form a band edge, spin–orbit coupling mixes them, which can brighten a weak or forbidden transition, though not one that parity forbids, and can shrink the spread between polarisations.", "Spin–orbit coupling, which is left out, narrows the least direct gap by 0.08 eV, and may move the onsets by as much."]}, "run_times": {"this_property": ["HSE06 single point with band energies (7 atoms, 80 k-points, bands at 3 k-points): 33 s on 16 vCPUs (Intel Xeon).", "r²SCAN+rVV10 single point with independent-particle optics (7 atoms, 160 k-points, 80-point k-mesh for the optics, 91 bands, k·p interpolation between the k-points): 76 s on 4 vCPUs (Intel Xeon).", "r²SCAN+rVV10 single point with independent-particle optics (7 atoms, 160 k-points, 1 k-point for the optics, 12 empty bands): 78 s on 4 vCPUs (Intel Xeon).", "Together these used 19 vCPU-minutes."]}}